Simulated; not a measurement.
{"series": "added Cl, on bare Pd(111)", "what_changes": "the coverage", "about": "These values are gathered from the members' own records, and the series may have further members that aren't given here. A pair of members is compared in the methods that have both. The methods disagree on it if two put it in opposite orders, each by more than any stated margin, and it's otherwise too close to tell if one is within that margin. Signs are counted likewise. A percentage is null where the mean size is within the margin. Agreement between methods doesn't show that they're right.", "quantities": [{"quantity": "the mean energy of 1/2 Cl₂(g) → Cl(surface), in eV", "methods_and_checks": ["r²SCAN+rVV10, on the lowest structures that a search on learned potentials and DFT's relaxations found. A mean or a change counts from the starting surface. RPBE and rev-vdW-DF2 are single points on the r²SCAN+rVV10 structures and lattice, and of those only rev-vdW-DF2 has dispersion. The cell keeps the untreated lattice, so a modified layer can be strained. Energies have no zero-point, thermal or spin–orbit terms, and none is a barrier. Against measurements, r²SCAN+rVV10 overbound atoms on metals by a mean 12% of their bonds (28% for halogens), where RPBE erred by 5%, and its shifts of levels were off by 38%. Both missed our marks."], "members": [{"member": "1.3 per nm², or 1/12 for each (1×1) cell of the unreconstructed face", "note": "The added atoms lie on the surface, and break none of its back bonds. Its own record lists a doubt.", "r²SCAN+rVV10": -2.13, "RPBE": -1.31, "rev-vdW-DF2": -1.85}, {"member": "3.8 per nm², or 1/4 for each (1×1) cell of the unreconstructed face", "note": "The added atoms lie on the surface, and break none of its back bonds. Its own record lists a doubt.", "r²SCAN+rVV10": -2.11, "RPBE": -1.28, "rev-vdW-DF2": -1.81}, {"member": "5.1 per nm², or 1/3 for each (1×1) cell of the unreconstructed face", "note": "The added atoms lie on the surface, and break none of its back bonds. Its own record lists a doubt.", "r²SCAN+rVV10": -2.06, "RPBE": -1.23, "rev-vdW-DF2": -1.78}, {"member": "7.6 per nm², or 1/2 for each (1×1) cell of the unreconstructed face", "note": "The added atoms lie on the surface, and break none of its back bonds. Its own record lists a doubt.", "r²SCAN+rVV10": -1.7, "RPBE": -0.89, "rev-vdW-DF2": -1.46}, {"member": "11.4 per nm², or 3/4 for each (1×1) cell of the unreconstructed face", "note": "Back bonds broken in the cell: 16. Added atoms that lie beneath a neighbour: 4. Atoms other than H, N, O, S and halogens that lie over 1.2 Å from the starting places that they best match: 2 Pd (up to 3.2 Å; 2 lifted by over 1.5 Å, and at most 3.1). Its own record lists a doubt.", "r²SCAN+rVV10": -1.46, "RPBE": -0.8, "rev-vdW-DF2": -1.25}, {"member": "15.3 per nm², or 1 for each (1×1) cell of the unreconstructed face", "note": "Back bonds broken in the cell: 29. Added atoms that lie beneath a neighbour: 6. Atoms other than H, N, O, S and halogens that lie over 1.2 Å from the starting places that they best match: 4 Pd (up to 5.0 Å; 4 lifted by over 1.5 Å, and at most 3.8). Its own record lists a doubt.", "r²SCAN+rVV10": -1.28, "RPBE": -0.65, "rev-vdW-DF2": -1.09}], "agreement": {"margin": 0.03, "all methods": {"on_each_member's_sign": {"agree": 6, "disagree": 0}, "on_each_pair's_order": {"agree": 13, "disagree": 0, "too_close_to_tell": 2}}, "RPBE against r²SCAN+rVV10": {"on_each_member's_sign": {"agree": 6, "disagree": 0}, "on_each_pair's_order": {"agree": 14, "disagree": 0, "too_close_to_tell": 1}, "mean_difference": 0.763, "mean_absolute_difference_as_percent_of_the_mean_size": 42.6, "mean_absolute_difference_in_changes_between_members_as_percent_of_their_mean_size": 23.2}, "rev-vdW-DF2 against r²SCAN+rVV10": {"on_each_member's_sign": {"agree": 6, "disagree": 0}, "on_each_pair's_order": {"agree": 13, "disagree": 0, "too_close_to_tell": 2}, "mean_difference": 0.25, "mean_absolute_difference_as_percent_of_the_mean_size": 14.0, "mean_absolute_difference_in_changes_between_members_as_percent_of_their_mean_size": 12.2}}}, {"quantity": "the change of the work function, in eV", "methods_and_checks": [{"for": ["1.3 per nm², or 1/12 for each (1×1) cell of the unreconstructed face", "3.8 per nm², or 1/4 for each (1×1) cell of the unreconstructed face", "5.1 per nm², or 1/3 for each (1×1) cell of the unreconstructed face", "7.6 per nm², or 1/2 for each (1×1) cell of the unreconstructed face"], "about": "r²SCAN+rVV10, on the lowest structures that a search on learned potentials and DFT's relaxations found. A mean or a change counts from the starting surface. RPBE and rev-vdW-DF2 are single points on the r²SCAN+rVV10 structures and lattice, and of those only rev-vdW-DF2 has dispersion. The cell keeps the untreated lattice, so a modified layer can be strained. Energies have no zero-point, thermal or spin–orbit terms, and none is a barrier. Against measurements, r²SCAN+rVV10 overbound atoms on metals by a mean 12% of their bonds (28% for halogens), where RPBE erred by 5%, and its shifts of levels were off by 38%. Both missed our marks."}, {"for": ["11.4 per nm², or 3/4 for each (1×1) cell of the unreconstructed face", "15.3 per nm², or 1 for each (1×1) cell of the unreconstructed face"], "about": "r²SCAN+rVV10, on the lowest structures that a search on learned potentials and DFT's relaxations found. A mean or a change counts from the starting surface. RPBE and rev-vdW-DF2 are single points on the r²SCAN+rVV10 structures and lattice, and of those only rev-vdW-DF2 has dispersion. The cell keeps the untreated lattice, so a modified layer can be strained. Energies have no zero-point, thermal or spin–orbit terms, and none is a barrier. Against measurements, r²SCAN+rVV10 overbound atoms on metals by a mean 12% of their bonds (28% for halogens), where RPBE erred by 5%, and its shifts of levels were off by 38%. Both missed our marks. A rebuilt layer's shift of levels depends on the structure that its search ended in, which all the methods share. In 76 such layers a second search moved it by a mean 22% (0.24 eV) in r²SCAN+rVV10, and by up to 2 eV, with a change of sign. It moved 78 plain overlayers' shifts by a mean 4%, and seven of those by 0.05 to 0.5 eV."}], "members": [{"member": "1.3 per nm², or 1/12 for each (1×1) cell of the unreconstructed face", "note": "Its own record lists a doubt.", "r²SCAN+rVV10": 0.12, "RPBE": 0.1, "rev-vdW-DF2": 0.05}, {"member": "3.8 per nm², or 1/4 for each (1×1) cell of the unreconstructed face", "note": "Its own record lists a doubt.", "r²SCAN+rVV10": 0.33, "RPBE": 0.3, "rev-vdW-DF2": 0.16}, {"member": "5.1 per nm², or 1/3 for each (1×1) cell of the unreconstructed face", "note": "Its own record lists a doubt.", "r²SCAN+rVV10": 0.51, "RPBE": 0.44, "rev-vdW-DF2": 0.27}, {"member": "7.6 per nm², or 1/2 for each (1×1) cell of the unreconstructed face", "note": "Its own record lists a doubt.", "r²SCAN+rVV10": 1.07, "RPBE": 0.91, "rev-vdW-DF2": 0.72}, {"member": "11.4 per nm², or 3/4 for each (1×1) cell of the unreconstructed face", "note": "Its own record lists a doubt.", "r²SCAN+rVV10": 0.78, "RPBE": 0.68, "rev-vdW-DF2": 0.5}, {"member": "15.3 per nm², or 1 for each (1×1) cell of the unreconstructed face", "note": "Its own record lists a doubt.", "r²SCAN+rVV10": 0.81, "RPBE": 0.76, "rev-vdW-DF2": 0.57}], "agreement": {"margin": 0.03, "all methods": {"on_each_member's_sign": {"agree": 6, "disagree": 0}, "on_each_pair's_order": {"agree": 14, "disagree": 0, "too_close_to_tell": 1}}, "RPBE against r²SCAN+rVV10": {"on_each_member's_sign": {"agree": 6, "disagree": 0}, "on_each_pair's_order": {"agree": 14, "disagree": 0, "too_close_to_tell": 1}, "mean_difference": -0.0717, "mean_absolute_difference_as_percent_of_the_mean_size": 11.9, "mean_absolute_difference_in_changes_between_members_as_percent_of_their_mean_size": 14.4}, "rev-vdW-DF2 against r²SCAN+rVV10": {"on_each_member's_sign": {"agree": 6, "disagree": 0}, "on_each_pair's_order": {"agree": 14, "disagree": 0, "too_close_to_tell": 1}, "mean_difference": -0.225, "mean_absolute_difference_as_percent_of_the_mean_size": 37.3, "mean_absolute_difference_in_changes_between_members_as_percent_of_their_mean_size": 26.8}}}, {"quantity": "the energy to take off Pd(g), in eV", "methods_and_checks": ["r²SCAN+rVV10. Each value is one local removal from the lowest structure that a search found, with ligands from within 5 Å. What stays behind was only relaxed, so a value is an upper bound, and can jump by several eV between members with the atom that was within reach and how well its hole heals. All the methods share those structures, so their agreement doesn't make such a jump a trend in etching. None has been checked against a measurement. RPBE and rev-vdW-DF2 are single points on the r²SCAN+rVV10 structures and lattice, and of those only rev-vdW-DF2 has dispersion. The cell keeps the untreated lattice, so a modified layer can be strained. Energies have no zero-point, thermal or spin–orbit terms, and none is a barrier."], "members": [{"member": "1.3 per nm², or 1/12 for each (1×1) cell of the unreconstructed face", "note": "Bonds cut: 9 Pd–Pd and 1 Pd–Cl. Its own record lists a doubt.", "r²SCAN+rVV10": 5.37, "RPBE": 3.69, "rev-vdW-DF2": 4.86}, {"member": "3.8 per nm², or 1/4 for each (1×1) cell of the unreconstructed face", "note": "Bonds cut: 9 Pd–Pd and 1 Pd–Cl. Its own record lists a doubt.", "r²SCAN+rVV10": 5.26, "RPBE": 3.52, "rev-vdW-DF2": 4.7}, {"member": "5.1 per nm², or 1/3 for each (1×1) cell of the unreconstructed face", "note": "Bonds cut: 9 Pd–Pd and 1 Pd–Cl. Its own record lists a doubt.", "r²SCAN+rVV10": 5.14, "RPBE": 3.38, "rev-vdW-DF2": 4.58}, {"member": "7.6 per nm², or 1/2 for each (1×1) cell of the unreconstructed face", "note": "Bonds cut: 9 Pd–Pd and 1 Pd–Cl. Its own record lists a doubt.", "r²SCAN+rVV10": 4.84, "RPBE": 3.21, "rev-vdW-DF2": 4.36}, {"member": "11.4 per nm², or 3/4 for each (1×1) cell of the unreconstructed face", "note": "Bonds cut: 7 Pd–Pd and 2 Pd–Cl. Its own record lists a doubt.", "r²SCAN+rVV10": 4.71, "RPBE": 2.96, "rev-vdW-DF2": 4.22}, {"member": "15.3 per nm², or 1 for each (1×1) cell of the unreconstructed face", "note": "Bonds cut: 2 Pd–Pd and 3 Pd–Cl. Its own record lists a doubt.", "r²SCAN+rVV10": 4.49, "RPBE": 3.0, "rev-vdW-DF2": 3.97}], "agreement": {"margin": 0.03, "all methods": {"on_each_member's_sign": {"agree": 6, "disagree": 0}, "on_each_pair's_order": {"agree": 14, "disagree": 1}}, "RPBE against r²SCAN+rVV10": {"on_each_member's_sign": {"agree": 6, "disagree": 0}, "on_each_pair's_order": {"agree": 14, "disagree": 1}, "mean_difference": -1.68, "mean_absolute_difference_as_percent_of_the_mean_size": 33.7, "mean_absolute_difference_in_changes_between_members_as_percent_of_their_mean_size": 27.9}, "rev-vdW-DF2 against r²SCAN+rVV10": {"on_each_member's_sign": {"agree": 6, "disagree": 0}, "on_each_pair's_order": {"agree": 15, "disagree": 0}, "mean_difference": -0.52, "mean_absolute_difference_as_percent_of_the_mean_size": 10.5, "mean_absolute_difference_in_changes_between_members_as_percent_of_their_mean_size": 9.8}}}, {"quantity": "the energy to take off PdCl₂(g), in eV", "methods_and_checks": ["r²SCAN+rVV10. Each value is one local removal from the lowest structure that a search found, with ligands from within 5 Å. What stays behind was only relaxed, so a value is an upper bound, and can jump by several eV between members with the atom that was within reach and how well its hole heals. All the methods share those structures, so their agreement doesn't make such a jump a trend in etching. None has been checked against a measurement. RPBE and rev-vdW-DF2 are single points on the r²SCAN+rVV10 structures and lattice, and of those only rev-vdW-DF2 has dispersion. The cell keeps the untreated lattice, so a modified layer can be strained. Energies have no zero-point, thermal or spin–orbit terms, and none is a barrier."], "members": [{"member": "3.8 per nm², or 1/4 for each (1×1) cell of the unreconstructed face", "note": "Bonds cut: 9 Pd–Pd and 6 Pd–Cl. It had none of its 2 ligands, and took 2 from other atoms. Its own record lists a doubt.", "r²SCAN+rVV10": 6.04, "RPBE": 3.46, "rev-vdW-DF2": 5.35}, {"member": "5.1 per nm², or 1/3 for each (1×1) cell of the unreconstructed face", "note": "Bonds cut: 9 Pd–Pd and 5 Pd–Cl. It had 1 of its 2 ligands, and took 1 from other atoms. Its own record lists a doubt.", "r²SCAN+rVV10": 5.89, "RPBE": 3.31, "rev-vdW-DF2": 5.26}, {"member": "7.6 per nm², or 1/2 for each (1×1) cell of the unreconstructed face", "note": "Bonds cut: 9 Pd–Pd and 7 Pd–Cl. It had 1 of its 2 ligands, but by the net change it left 1 of those behind, and took 2 from other atoms. With the rest in its lowest known form it would be 3.59 eV in r²SCAN+rVV10, by a run with a doubt. Its own record lists a doubt.", "r²SCAN+rVV10": 3.76, "RPBE": 1.17, "rev-vdW-DF2": 3.36}, {"member": "11.4 per nm², or 3/4 for each (1×1) cell of the unreconstructed face", "note": "Bonds cut: 1 Pd–Pd and 4 Pd–Cl. It had 2 of its 2 ligands already. Its own record lists a doubt.", "r²SCAN+rVV10": 2.92, "RPBE": 1.45, "rev-vdW-DF2": 2.72}, {"member": "15.3 per nm², or 1 for each (1×1) cell of the unreconstructed face", "note": "Bonds cut: 2 Pd–Pd and 7 Pd–Cl. It had 2 of its 2 ligands, but by the net change it left 2 of those behind, and took 2 from other atoms. Its own record lists a doubt.", "r²SCAN+rVV10": 3.95, "RPBE": 1.82, "rev-vdW-DF2": 3.56}], "agreement": {"margin": 0.03, "all methods": {"on_each_member's_sign": {"agree": 5, "disagree": 0}, "on_each_pair's_order": {"agree": 9, "disagree": 1}}, "RPBE against r²SCAN+rVV10": {"on_each_member's_sign": {"agree": 5, "disagree": 0}, "on_each_pair's_order": {"agree": 9, "disagree": 1}, "mean_difference": -2.27, "mean_absolute_difference_as_percent_of_the_mean_size": 50.3, "mean_absolute_difference_in_changes_between_members_as_percent_of_their_mean_size": 32.1}, "rev-vdW-DF2 against r²SCAN+rVV10": {"on_each_member's_sign": {"agree": 5, "disagree": 0}, "on_each_pair's_order": {"agree": 10, "disagree": 0}, "mean_difference": -0.462, "mean_absolute_difference_as_percent_of_the_mean_size": 10.2, "mean_absolute_difference_in_changes_between_members_as_percent_of_their_mean_size": 14.6}}}]}